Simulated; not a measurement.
{"formula": "Cs3LiTi7O16", "space_group": "P1", "property": "point defect", "of": {"defect": "Li on Ti's site", "site": ["Ti", "1a", 0.2035, 0.0981, 0.6194]}, "method": {"name": "r²SCAN supercell at one k-point, searched from several starting structures in PBEsol, relaxed in VASP, given its energies by single points in our DFT code, corrected for its size, and set against HSE06's band edges", "program": "VASP 6.6.1 for the supercells' structures, with our DFT code for their energies, our DFT code for the band edges and the permittivity, and pydefect 0.10.1 for the correction", "known_error": "This sort of defect wasn't checked systematically, but donors' levels deeper than 0.1 eV were 0.4 eV from measured ones on average, and anion vacancies' 0.6 eV; formation energies were 0.5 eV off for Schottky and Frenkel pairs, nearly all in halides, and a like calculation of neutral oxygen vacancies was 0.8 eV off. All those tests but the oxygen vacancies' had VASP's energies for the supercells, and not our DFT code's. The cells weren't relaxed again in our DFT code, which would usually change the energies only slightly."}, "notes": ["Only the nearest neighbours are listed, so longer bonds may be left out. In such a compound of Ti, HSE06's gap may be too wide as well as too narrow, and the levels' depths err with it. The edges' error also passes into the formation energies of charged states, and of those with a shallow or localised carrier.", "The remaining notes are on the crystal's structure and ground state.", "In a wide-gap oxide of Ti, V, Nb, Ta, Mo or W, the gap in r²SCAN is typically 0 to 15% below the measured edge of absorption, by our tests."], "caution": "Some of these results are doubtful; see the notes after them.", "structure": {"cell": {"a": 7.06, "b": 7.089, "c": 8.819, "alpha": 103.73, "beta": 89.93, "gamma": 114.7}, "sites": [["Cs", "1a", 0, 0, 0], ["Cs", "1a", 0.311, 0.6888, 1.0077], ["Cs", "1a", 0.6946, 0.318, 1.0157], ["Li", "1a", 0.0445, 0.6405, 0.3747], ["Ti", "1a", -0.0431, 0.3567, 0.6179], ["Ti", "1a", 0.2035, 0.0981, 0.6194], ["Ti", "1a", 0.285, 0.3971, 0.3735], ["Ti", "1a", 0.449, 0.8498, 0.6183], ["Ti", "1a", 0.5464, 0.145, 0.3906], ["Ti", "1a", 0.7107, 0.6037, 0.6191], ["Ti", "1a", 0.803, 0.8811, 0.3741], ["O", "1a", 0.0545, 0.1639, 0.4429], ["O", "1a", 0.1521, 0.4391, 0.2325], ["O", "1a", 0.0967, 0.272, 0.752], ["O", "1a", 0.2063, 0.5736, 0.5653], ["O", "1a", 0.3134, 0.9241, 0.4522], ["O", "1a", 0.3347, 1.0096, 0.7559], ["O", "1a", 0.3989, 0.2137, 0.2563], ["O", "1a", 0.4502, 0.3349, 0.5756], ["O", "1a", 0.5532, 0.6628, 0.4389], ["O", "1a", 0.6023, 0.7772, 0.7509], ["O", "1a", 0.6567, 0.9834, 0.2566], ["O", "1a", 0.6967, 0.0887, 0.5751], ["O", "1a", 0.7976, 0.4111, 0.4523], ["O", "1a", 0.8911, 0.7357, 0.233], ["O", "1a", 0.8667, 0.5418, 0.7556], ["O", "1a", 0.9388, 0.8413, 0.565]], "relaxed_in": "r²SCAN", "starting_structure": "a guess, made by putting other elements into another crystal's structure, and relaxing or resizing it with learned potentials"}, "values": {"host_band_gap_eV": 4.56, "stable_charges": null, "transition_levels": [{"charges": "0/-1", "above_valence_band_eV": null, "below_conduction_band_eV": null}, {"charges": "-1/-3", "above_valence_band_eV": null, "below_conduction_band_eV": null}], "formation_energy_with_fermi_level_at_valence_band_top_eV": {"0": 4.12, "-1": null, "-3": 8.31}, "formation_energy_with_fermi_level_in_mid_gap_eV": 1.47, "growth_for_these_energies": {"favours_the_defect": "most", "chemical_potentials_from_elements_at_0_K_eV": {"Li": -2.94, "Ti": -8.05}, "in_equilibrium_with": ["O₂ gas at 1000 K and 1 bar", "solid Li₂TiO₃ from the Materials Project", "solid Cs₂Ti₂O₅ (structure by analogy)"]}, "opposite_growth": {"chemical_potentials_from_elements_at_0_K_eV": {"Li": -1.5, "Ti": -1.11}, "in_equilibrium_with": ["solid Cs₂Ti₄O₉ from the Materials Project", "solid Cs₂Ti₂O₅ (structure by analogy)", "solid Ti₂O₃ from the Materials Project"], "adds_to_formation_energy_eV": 5.5}, "unpaired_electrons": {"0": 1, "-1": 0, "-3": 0}}, "ground_state": {"method": "r²SCAN", "program": "our DFT code", "energy_above_hull_meV_per_atom": 0, "magnetic_order": "none"}, "notes_on_the_results": {"notes": ["Charges from +1 to −3 were calculated, in a supercell of 81 atoms whose images lie 10.3 Å apart. There, at one mean-value k-point, away from Γ, VASP relaxed 17 defect structures with PBEsol, and then, with r²SCAN, the best at each charge that the defect held. A relaxation stops, often at its first step in the second functional, once it is predicted to gain under 4 meV more in the first or 8 meV in the second, and that gain is counted. One that runs out of steps may have up to 50 meV left. The size correction (after Kumagai and Oba) uses a static permittivity of 9 to 55 by axis. Of three sites it is on the one that is lowest at a charge of −3, by 0.74 and 2.16 eV in PBEsol. Its other charges were started only there, and on another site its levels may differ. Of the seven sites that Ti has, only three were calculated.", "Aligned by the mean electrostatic potential, HSE06's valence-band top lies 0.68 eV below r²SCAN's, and its conduction-band bottom 0.56 eV above r²SCAN's, whose gap is 3.32 eV with the supercell's settings. Unless it is said below, a deep level stays put while those edges move, so its depth changes by that edge's shift.", "The formation energies and levels are from single points in our DFT code with r²SCAN, at the same k-point, on the structures that VASP relaxed: the perfect cell's and the defect's at charges of +1, 0, −1, −2 and −3, and also as the trapped hole distorts it. The elements' energies are our DFT code's too, as the chemical potentials are. The structures, the spins, the orbitals that decide which states count and the relaxation that follows a capture are VASP's. So are r²SCAN's own gap and band edges above.", "At a charge of −3, it has 6 O at 2.06 to 2.30 Å, where Ti had 6 O at 1.88 to 2.12 Å. At a charge of 0, with one unpaired electron and 86% of the atoms' spin on two O, it has 5 O at 1.85 to 2.08 Å, where Ti had 6 O at 1.88 to 2.12 Å (of which 1 O is now 2.66 Å away), and lies 0.4 Å off the site, and one O atom has moved 0.9 Å off its site, and two O have formed a bond of 1.34 Å.", "The following capture's numbers are only for information, and aren't settled, since the energy of one of its two charges isn't. At a charge of 0 the defect can capture an electron from the conduction-band bottom, which frees 3.00 eV. The atoms then move, by 2.9 amu^½ Å in mass-weighted distance, and give 1.40 eV to phonons, so the emission peaks at 1.60 eV. Of that relaxation, 0.36 eV is the correction for the cell's size, mostly for the ions' polarisation beyond it. The motion and its forces are only those within the cell. By the forces that set off that motion, the phonons' mean energy is 88 meV, and so the Huang–Rhys factor is 16. That makes the band 0.83 eV wide at half its height in the cold, and 0.85 eV at 300 K. The two states' parabolas cross 0.46 eV up, which is the classical barrier to capture without light. Any error in HSE06's gap passes into these energies. This capture is at the level (0/−1), 1.56 eV above the valence-band top and 3.00 eV below the conduction-band bottom. That isn't among the levels above, since the state at a charge of −1 misses being stable by 0.16 eV where it comes nearest. In that state, it has 5 O at 1.96 to 2.05 Å, where Ti had 6 O at 1.88 to 2.12 Å (of which 1 O is now 2.60 Å away), and lies 0.3 Å off the site, and one O atom has moved 0.9 Å off its site, and two O have formed a bond of 1.50 Å.", "These further numbers aren't settled. A state at a charge of +1 isn't counted, since this method can't put a further, loosely held hole on the same footing as the trapped first one. If it is counted, then by r²SCAN's own states, at +1, 0, −1, −2 and −3, without the trapped one, (+1/0) lies 0.14 eV above the valence-band top.", "The closed shell at a charge of −1 came out unstable beside a stable open one, from whose structure it wasn't started. So a lower form or spin of it may have been missed, and its energy and levels aren't settled.", "These numbers aren't settled, and are only for information. The charges that came out stable are 0 and −3. With the Fermi level at the valence-band top, the formation energy came out at 5.67 eV at a charge of −1. Counted from the valence-band top, the runs put the level (0/−3) at 1.40 eV.", "With the Fermi level at the valence-band top, the formation energy is 6.92 eV at a charge of −2. By these runs that charge is never stable.", "O₂ is taken as no richer than at 1000 K and 1 bar, and all else is at 0 K. With the Fermi level less than 1.79 eV below the conduction-band bottom its energy is below zero, so it would form until it had pushed the Fermi level back.", "The remaining notes are on the crystal's structure and ground state.", "The crystal's relaxation moved far from the starting structure."]}, "run_times": {"this_property": ["Our DFT code, r²SCAN single point (27 atoms, 24 k-points): 28 s on 4 vCPUs (Intel Xeon).", "Our DFT code, HSE06 single point with band energies (27 atoms, 18 k-points, bands at 4 k-points): 3.1 min on 16 vCPUs (Intel Xeon).", "Our DFT code, r²SCAN single point with band energies (27 atoms, 48 k-points, bands at 4 k-points): 10 s on 16 vCPUs (AMD EPYC).", "Our DFT code, r²SCAN DFPT Γ-point phonons, permittivity and Born charges with their ground state (27 atoms, 24 k-points, further k-points of its own for the field's response): 76 s on 16 vCPUs (AMD EPYC).", "pydefect, finite-size charge corrections, 31 runs: 3 to 7 s each on 4 vCPUs (AMD EPYC), summing to 2.1 min.", "Our DFT code, r²SCAN single point, 7 runs (81 atoms, 1 k-point): from 18 s to 73 s (spin-polarised) on 4 vCPUs (Intel Xeon), summing to 4.7 min.", "Our DFT code, r²SCAN single point with band energies (27 atoms, 48 k-points, bands at 13 k-points): 56 s on 4 vCPUs (Intel Xeon).", "Its runs, timed or not, include those on the perfect crystal, and any on an element, but not those behind its hull of competing phases."]}}